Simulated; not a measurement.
{"formula": "Ga3AlSb4", "space_group": "P-43m", "property": "point defect", "of": {"defect": "Mg on Ga's site"}, "method": {"name": "r²SCAN+rVV10 supercell at one k-point, searched from several starting structures in PBEsol, corrected for its size, and set against HSE06's band edges", "program": "VASP 6.6.1, with our DFT code for the band edges and the permittivity, and pydefect 0.10.1 for the correction", "known_error": "Twenty-four acceptors' levels were 0.26 eV from measured ones on average, and mostly too deep; formation energies were 0.5 eV off for Schottky and Frenkel pairs, nearly all in halides, and a like calculation of neutral oxygen vacancies was 0.8 eV off."}, "notes": ["Charges from +1 to −1 were calculated, in a supercell of 48 atoms whose images lie 10.6 Å apart. There, at one mean-value k-point, away from Γ, VASP relaxed six defect structures with PBEsol, and then, with r²SCAN+rVV10, the best at each charge that the defect held. A relaxation stops, often at its first step in the second functional, once it is predicted to gain under 4 meV more in the first or 8 meV in the second, and that gain is counted. One that runs out of steps may have up to 50 meV left. The size correction (after Kumagai and Oba) uses a static permittivity of 14.8.", "Only the nearest neighbours are listed, so longer bonds may be left out.", "The remaining notes are on the crystal's structure and ground state.", "Without spin–orbit coupling, a narrow gap in r²SCAN+rVV10 of a compound of Sb, Te, Hg or Tl can be too wide as well as too narrow.", "With spin–orbit coupling a gap in r²SCAN+rVV10 is usually too narrow, so it needn't be nearer the real one than the gap without."], "values": {"host_band_gap_eV": 1.06, "stable_charges": [0, -1], "transition_levels": [{"charges": "0/-1", "above_valence_band_eV": 0.02, "below_conduction_band_eV": 1.04, "kind": "shallow acceptor"}], "formation_energy_with_fermi_level_at_valence_band_top_eV": {"0": 0.81, "-1": 0.83}, "formation_energy_with_fermi_level_in_mid_gap_eV": 0.3, "growth_for_these_energies": {"favours_the_defect": "most", "chemical_potentials_from_elements_at_0_K_eV": {"Mg": -0.82, "Ga": -0.41}, "in_equilibrium_with": ["elemental Sb", "solid AlSb from the Materials Project", "solid Mg₃Sb₂ from the Materials Project"]}}, "structure": {"cell": {"a": 6.119}, "sites": [["Ga", "3c", 0, 0.5, 0.5], ["Al", "1a", 0, 0, 0], ["Sb", "4e", 0.2507, 0.2507, 0.2507]], "relaxed_in": "r²SCAN+rVV10", "starting_structure": "an ordered model of a disordered alloy, made by putting other elements into a structure from the Materials Project or the Crystallography Open Database and relaxing it with the learned potential PET-OMat"}, "ground_state": {"method": "r²SCAN+rVV10", "program": "our DFT code", "energy_above_hull_meV_per_atom": 2, "magnetic_order": "none"}, "notes_on_the_results": {"notes": ["Aligned by the mean electrostatic potential, HSE06's valence-band top lies 0.15 eV below r²SCAN+rVV10's, and its conduction-band bottom 0.20 eV above r²SCAN+rVV10's, whose gap is 0.71 eV with the supercell's settings. These values leave out spin–orbit coupling, which narrows the ground state's gap by 0.22 eV. Unless it is said below, a deep level stays put while those edges move, so its depth changes by that edge's shift.", "The level (0/−1) is shallow: no deeper state of its hole was found by a search that began in PBEsol, and a hydrogen-like model with a calculated band mass of 0.37 free-electron masses binds it by roughly 0.023 eV.", "At a charge of −1, it has 4 Sb at 2.73 Å, where Ga had 4 Sb at 2.65 Å.", "These energies put the crystal 2 meV per atom above its competing phases of other formulas, which is within the functional's error, so it is taken as level with them, which narrows the chemical potentials' range or fixes them.", "With the Fermi level less than 0.23 eV below the conduction-band bottom its energy is below zero, so it would form until it had pushed the Fermi level back."]}, "run_times": {"this_property": ["Our DFT code, r²SCAN single point, 2 runs (8 atoms): 6 s (54 k-points) and 10 s (256 k-points) on 4 vCPUs (AMD EPYC).", "Our DFT code, r²SCAN single point with band energies, 3 runs (8 atoms, 5×5×5 k-mesh): from 6 s (bands at 4 k-points) to 12 s (bands at 36 k-points) on 4 vCPUs (AMD EPYC), summing to 27 s.", "Our DFT code, HSE06 single point with band energies (8 atoms, 5×5×5 k-mesh, bands at 2 k-points): 44 s on 16 vCPUs (AMD EPYC).", "Our DFT code, r²SCAN DFPT Γ-point phonons, permittivity and Born charges with their ground state (8 atoms, 256 k-points, 256-point k-mesh for the density and further k-points of its own for the field's response): 49 s on 16 vCPUs (AMD EPYC).", "pydefect, finite-size charge corrections, 5 runs: 2 s each on 4 vCPUs, summing to 10 s.", "Its runs, timed or not, include those on the perfect crystal, and any on an element, but not those behind its hull of competing phases."]}}